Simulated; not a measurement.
{"reaction": "ZrCl3(NEtMe) → ZrHCl3 + MeN=CHMe", "what": "β-Hydride elimination from NEtMe in trichloro(ethylmethylamido)zirconium, in the gas", "ligands": {"NEtMe": "ethylmethylamido"}, "about": "Each species is calculated as one uncharged molecule in vacuum, in its lowest form found, whatever its form in a real solid, liquid or vapour. Molecules are chosen to fill series, and some have never been made.", "series": ["β-Hydride elimination from NEtMe in MCl3(NEtMe), in the gas", "β-Hydride elimination from X in ZrCl3X, in the gas", "β-Hydride elimination from NEtMe in Zr(NEtMe)Z3, in the gas"], "method": {"program": "The DFT code, in Gaussian basis sets, with all electrons and scalar relativity (X2C).", "structures": "Shapes, conformers and spins were searched with the learned potential OrbMol-v2. The lowest few of each spin were then relaxed in PBE0-D3(BJ), which also gave the harmonic vibrations. That used x2c-TZVPPall on C and H, and the energies' basis on other atoms.", "energies": "Single points on those structures, each with a search for lower electronic states, in x2c-TZVPPall (quadruple zeta from K on) with added diffuse functions, and with no counterpoise correction. Open shells are unrestricted, and so is a singlet where that lowers it. Each species has the spin that is lowest in ωB97M-V, which is the main method. ωB97M(2) is a double hybrid.", "CCSD(T)": "On restricted Hartree–Fock orbitals, in x2c-TZVPPall, plus MP2's change on going to x2c-QZVPPall with added diffuse functions. Hf to Hg instead have cc-pwCVTZ-PP and cc-pwCVQZ-PP, with core potentials. The valence is correlated, with any shells just under it, and the rest is frozen. It isn't extrapolated to a complete basis.", "thermal_terms": "An ideal gas at 1 bar, of rigid rotors with PBE0-D3(BJ)'s unscaled harmonic vibrations. The entropy of modes under about 100 cm⁻¹ is damped by Grimme's formula. Only one conformer counts, so entropies and free energies of floppy molecules are rough. All the methods share these terms, and the spin–orbit shift.", "charges_and_bond_orders": "Intrinsic charges and spin populations come from the DFT code's own form of intrinsic atomic orbitals, and bond orders are Wiberg–Mayer indices in similar orbitals.", "spin_orbit_coupling": "Its shift is that of self-consistent two-component PBE0, in a triple-zeta basis with spin–orbit core potentials on heavy atoms. A light degenerate radical has its first-order lowering instead, and a free F, Cl or Br atom has its hydride's shift plus that lowering (an atom's from the DFT code's built-in PBE atom)."}, "check_against_measurements": "This kind of step is unchecked, as the check had no such case. On 16 measured enthalpies of reductive elimination (of H2, CH4, SiH4 or a halogen, mostly from groups 13 and 14), ωB97M-V is off by a mean of 11 kJ/mol (3.7%), and passes the marks that were set beforehand.", "check_of_the_search": "Of 139 random reactions that were searched again, with 2.5 times the effort and other random starts, 0 of 263 species and 2 of 32 saddles came out over 4 kJ/mol lower. The largest fall in a barrier was 41 kJ/mol (13%). The reaction enthalpies moved by a mean of 0.1 kJ/mol (0.04%). That leaves out 1 whose repeat hadn't ended.", "products_less_reactants": {"enthalpy_at_298_K_kJ_per_mol": {"ωB97M-V": 212.8, "PBE0-D3(BJ)": 225.5, "r²SCAN-D4": 220.6, "ωB97M(2)": 222.0, "CCSD(T)": 219.5}, "agreement": "The 5 values agree on its sign. They span 13 kJ/mol, or 6% of ωB97M-V's.", "its_parts_kJ_per_mol": {"ωB97M-V electronic energy": 233.2, "spin–orbit shift": 0.0, "PBE0-D3(BJ) zero-point energy": -20.7, "heating to 298 K": 0.3}, "PBE0-D3(BJ)_entropy_at_298_K_J_per_mol_K": 165, "ωB97M-V_Gibbs_energy_at_1_bar_kJ_per_mol": {"298 K": 164, "500 K": 127, "700 K": 91}, "D3(BJ)_dispersion's_part_of_PBE0's_value_kJ_per_mol": 19.1}, "barrier": {"path": "One step, in the reactant's spin, in which a hydrogen moves from the ligand's β carbon to the centre, through a four-membered ring. No other mechanism was searched, and one may be faster.", "search": "It's the lowest found in 16 tries with the learned potential OrbMol-v2, refined in PBE0-D3(BJ). Only the potential's own saddle, which lies close by, was followed downhill to both sides.", "check_against_measurements": "This reaction counts as unchecked, as the check had too few cases like it. A check on 9 measured activation energies (of β-hydride elimination from alkyls of B, Al and Ga, and of the decay of SiH4, Si2H6 and GeH4) missed its marks, as only 5 gave a saddle in PBE0. With ωB97M-V added for such saddles, 9 of the same cases give one, and ωB97M-V is off by a mean of 10 kJ/mol (6.3%), and most on Si2H6, whose saddle lies under its products. Its changes between like molecules are 83% off, and too few are clear for a verdict.", "notes": ["In enthalpy the saddle lies below the separate products, so parting those takes more than this barrier."], "from_the_separate_reactants_to_the_saddle_without_tunnelling": {"enthalpy_at_298_K_kJ_per_mol": {"ωB97M-V": 165.5, "PBE0-D3(BJ)": 170.1, "r²SCAN-D4": 161.6, "ωB97M(2)": 171.8, "CCSD(T)": 170.0}, "agreement": "The 5 values agree on its sign. They span 10 kJ/mol, or 6% of ωB97M-V's.", "its_parts_kJ_per_mol": {"ωB97M-V electronic energy": 181.0, "spin–orbit shift": 0.0, "PBE0-D3(BJ) zero-point energy": -14.0, "heating to 298 K": -1.5}, "PBE0-D3(BJ)_entropy_at_298_K_J_per_mol_K": -13, "ωB97M-V_Gibbs_energy_at_1_bar_kJ_per_mol": {"298 K": 169, "500 K": 170, "700 K": 171}, "D3(BJ)_dispersion's_part_of_PBE0's_value_kJ_per_mol": -0.3}, "saddle_in_PBE0-D3(BJ)": {"imaginary_wavenumber_cm⁻¹": 205, "breaking": [{"bond": "C–H", "length_Å": 1.914, "order": 0.19}, {"bond": "Zr–N", "length_Å": 2.286, "order": 0.44}], "forming": [{"bond": "Zr–H", "length_Å": 1.886, "order": 0.62}], "moving_hydrogen's_intrinsic_charge_e": -0.22, "centre's_intrinsic_charge_e": 1.23, "atoms_Å": "Zr 0.000 0.000 0.000; Cl -2.251 -0.687 -0.120; Cl 1.061 -2.105 0.080; Cl 0.836 1.040 1.929; C 0.930 2.397 -2.917; C 0.582 2.053 -1.511; N -0.615 1.958 -1.007; C -1.745 2.013 -1.917; H 1.964 2.134 -3.130; H 0.276 1.906 -3.634; H 0.819 3.479 -3.042; H 1.391 2.159 -0.785; H 1.078 0.205 -1.535; H -1.756 1.173 -2.622; H -2.663 1.971 -1.338; H -1.728 2.942 -2.493"}}, "rates": {"method": "Transition-state theory for this one path, with no tunnelling or recrossing. It's capped where the step or its reverse would outrun the collisions of hard spheres 5 Å across. It's the forward rate alone, in the high-pressure limit, so a small molecule at a reactor's pressure can be far slower, and a surface far faster. The rates aren't checked against measurements, and an error of 10 kJ/mol changes one 8-fold at 300 °C. The methods share their entropies, whose error can be tenfold too, and isn't in the spread.", "200 °C": {"log10_of_the_rate_per_s": {"ωB97M-V": -5.8, "PBE0-D3(BJ)": -6.3, "r²SCAN-D4": -5.7, "ωB97M(2)": -6.5, "CCSD(T)": -6.3}, "spread_across_methods_in_powers_of_ten": 0.8, "in_ωB97M-V": {"set_by": "the saddle", "ΔH_kJ_per_mol": 165, "log10_of_the_prefactor_of_exp(−ΔH/RT)_per_s": 12.5}}, "300 °C": {"log10_of_the_rate_per_s": {"ωB97M-V": -2.5, "PBE0-D3(BJ)": -2.9, "r²SCAN-D4": -2.1, "ωB97M(2)": -3.0, "CCSD(T)": -2.9}, "spread_across_methods_in_powers_of_ten": 0.9, "in_ωB97M-V": {"set_by": "the saddle", "ΔH_kJ_per_mol": 165, "log10_of_the_prefactor_of_exp(−ΔH/RT)_per_s": 12.6}}, "400 °C": {"log10_of_the_rate_per_s": {"ωB97M-V": -0.1, "PBE0-D3(BJ)": -0.5, "r²SCAN-D4": 0.2, "ωB97M(2)": -0.6, "CCSD(T)": -0.5}, "spread_across_methods_in_powers_of_ten": 0.8, "in_ωB97M-V": {"set_by": "the saddle", "ΔH_kJ_per_mol": 165, "log10_of_the_prefactor_of_exp(−ΔH/RT)_per_s": 12.7}}}, "species": [{"species": "ZrCl3(NEtMe)", "name": "trichloro(ethylmethylamido)zirconium", "formula": "C3H8Cl3NZr", "spin": "singlet", "starts_relaxed": {"by the learned potential": 24, "by DFT, until clearly higher": 3}, "in_PBE0-D3(BJ)": {"bonds_to_the_centre": [{"ligand": "Cl", "count": 2, "distances_Å": {"Zr–Cl": 2.356}, "bond_order": 0.94, "relaxed_force_constant_N_per_m": 218, "ligand's_intrinsic_charge_e": -0.39}, {"ligand": "Cl", "count": 1, "distances_Å": {"Zr–Cl": 2.342}, "bond_order": 1.01, "relaxed_force_constant_N_per_m": 228, "ligand's_intrinsic_charge_e": -0.36}, {"ligand": "NEtMe", "count": 1, "distances_Å": {"Zr–N": 1.969}, "bond_order": 1.14, "relaxed_force_constant_N_per_m": 363, "ligand's_intrinsic_charge_e": -0.15}], "angles_degrees": {"Cl–Zr–Cl": [110, 112, 113], "Cl–Zr–N": [107]}, "centre's_charge_e": {"intrinsic": 1.29, "Bader": 2.36}, "dipole_moment_D": 3.89, "highest_filled_level_eV": -7.41, "orbital_gap_eV": 5.48, "zero_point_energy_kJ_per_mol": 298.7, "entropy_at_298_K_J_per_mol_K": 475, "strongest_harmonic_infrared_bands_[cm⁻¹,km/mol]": [[399, 80], [411, 115], [426, 50], [1019, 57], [3012, 62]], "atoms_Å": "Zr 0.000 0.000 0.000; Cl 2.124 -0.114 1.012; Cl -0.608 2.249 -0.353; Cl -0.123 -1.292 -1.950; C -2.584 0.774 2.770; C -1.283 0.044 2.494; N -1.294 -0.757 1.277; C -2.162 -1.908 1.287; H -2.840 1.427 1.935; H -2.489 1.386 3.669; H -3.406 0.075 2.930; H -0.474 0.790 2.416; H -0.999 -0.593 3.342; H -1.925 -2.565 2.132; H -3.216 -1.621 1.365; H -2.038 -2.477 0.366"}}, {"species": "ZrHCl3", "name": "trichlorohydridozirconium", "formula": "HCl3Zr", "spin": "singlet", "starts_relaxed": {"by the learned potential": 16, "by DFT, until clearly higher": 3}, "in_PBE0-D3(BJ)": {"bonds_to_the_centre": [{"ligand": "H", "count": 1, "distances_Å": {"Zr–H": 1.824}, "bond_order": 0.87, "relaxed_force_constant_N_per_m": 175, "ligand's_intrinsic_charge_e": -0.27}, {"ligand": "Cl", "count": 3, "distances_Å": {"Zr–Cl": 2.316}, "bond_order": 1.07, "relaxed_force_constant_N_per_m": 245, "ligand's_intrinsic_charge_e": -0.32}], "angles_degrees": {"Cl–Zr–Cl": [113, 114], "Cl–Zr–H": [105]}, "centre's_charge_e": {"intrinsic": 1.24, "Bader": 2.3}, "dipole_moment_D": 0.15, "highest_filled_level_eV": -9.16, "orbital_gap_eV": 6.48, "zero_point_energy_kJ_per_mol": 25.2, "entropy_at_298_K_J_per_mol_K": 346, "strongest_harmonic_infrared_bands_[cm⁻¹,km/mol]": [[384, 12], [397, 59], [504, 295], [1745, 245]], "atoms_Å": "Zr 0.000 0.000 0.000; H 0.435 -1.769 0.099; Cl 0.145 0.534 -2.249; Cl 1.575 1.089 1.302; Cl -2.151 0.147 0.848"}}, {"species": "MeN=CHMe", "name": "N-methylethanimine", "formula": "C3H7N", "smiles": "CC=NC", "spin": "singlet"}], "run_times": ["search over shapes, conformers and spins, with the learned potential OrbMol-v2, 3 runs (5 to 16 atoms): 21 to 43 s each on 4 vCPUs (AMD EPYC).", "PBE0-D3(BJ) relaxations and vibrations, in the DFT code (16 atoms): 504 s on 8 vCPUs (AMD EPYC).", "single points in four functionals, with PBE0's charges and bond orders, in the DFT code, 2 runs (16 atoms): 134 to 187 s each on 8 vCPUs (AMD EPYC).", "PBE0-D3(BJ) relaxations and vibrations, in the DFT code, 2 runs (5 to 11 atoms): 15 to 275 s each on 4 vCPUs (AMD EPYC).", "single points in four functionals, with PBE0's charges and bond orders, in the DFT code, 2 runs (5 to 11 atoms): 34 to 81 s each on 4 vCPUs (AMD EPYC).", "PBE0 single points without and with spin–orbit coupling, in the DFT code, 2 runs (16 atoms): 13 to 20 s each on 8 vCPUs (AMD EPYC).", "CCSD(T) in a triple-zeta basis, and MP2 in a quadruple-zeta one, in the DFT code, 2 runs (16 atoms): 458 to 487 s each on 16 vCPUs (AMD EPYC).", "PBE0 single points without and with spin–orbit coupling, in the DFT code, 2 runs (5 to 11 atoms): 4 to 7 s each on 4 vCPUs (AMD EPYC).", "CCSD(T) in a triple-zeta basis, and MP2 in a quadruple-zeta one, in the DFT code, 2 runs (5 to 11 atoms): 12 to 27 s each on 8 vCPUs (AMD EPYC).", "search for the saddle point, with the learned potential OrbMol-v2 (16 atoms): 274 s on 4 vCPUs (AMD EPYC).", "PBE0-D3(BJ) saddle search and vibrations, in the DFT code (16 atoms): 246 s on 8 vCPUs (AMD EPYC)."]}